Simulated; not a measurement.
{"formula": "LuNbO4", "space_group": "C2/c", "property": "barrier to an ion's migration", "of": {"ion": "Lu", "charge": 3, "mechanism": "vacancy", "path": "the easiest that leads in all three directions"}, "method": {"name": "r²SCAN in a supercell, on paths from nudged elastic bands in the learned potential PET-MAD", "program": "The DFT code, with UPET 0.3.1 and ASE 3.30 for the paths"}, "notes": ["The barrier is the least energy, above the lowest form of one isolated vacancy, at which the hops that were found join into one network in three directions. The energy to make the vacancy, its binding to other defects, and zero-point motion are left out.", "The potential's own values and the size corrections come from structures that the learned potential PET-MAD relaxed and DFT didn't. The potential was trained on r²SCAN, and has no notion of charge.", "Each energy has its own size correction, for the strain between the defect and its periodic copies, which the potential finds in a cell of 288 atoms. By a sum over point charges, the charge's interaction with its copies makes the barrier too high by about 1.9 eV divided by the static permittivity, which wasn't calculated.", "Fixed settings of the search for hops, unless a run says otherwise: BFGS relaxes the defect's forms to 0.015 eV/Å or for 150 steps, whichever comes first. A band starts with 5 to 9 images between its ends, and has springs of 1 eV/Å² and the improved tangent. FIRE moves it to 0.3 eV/Å or for 25 steps, and then, with its top image climbing and looser limits for the others, to 0.04 eV/Å or for 80 steps. A band that passes a resting place is split there. A top image that hasn't settled is then moved on its own, by BFGS. A hop is given up if its ends relax to other places, if over 0.12 eV/Å is left on its top image, or if an atom jumps over 2.2 Å between images. In a larger cell BFGS relaxes each form and saddle to 0.01 eV/Å or for 110 steps, with a saddle kept from moving along its band. Any band still running 120 minutes into the search is stopped, and so is any relaxation at 180 minutes.", "Fixed settings of DFT's correction of a hop: it takes up to 10 quasi-Newton steps, which start from the potential's force constants and move no atom over 0.2 Å. They end once the next is predicted to change the energy by under 0.02 eV, or 0.06 after the last that is allowed, and that change is added. A saddle whose first forces reach 0.15 eV/Å (rms) is also tested by a step off it, if any step is left.", "The remaining notes are on the crystal's structure and ground state.", "In a wide-gap oxide of Ti, V, Nb, Ta, Mo or W, the gap in r²SCAN is typically 0 to 15% below the measured edge of absorption, by our tests."], "caution": "Some of these results are doubtful; see the notes after them.", "values": {"barrier_in_all_three_directions_eV": 4.01, "hops_calculated_in_DFT": [{"between": "two Lu sites", "length_Å": 3.71, "direction": "along ⟨212⟩", "saddle_above_the_lowest_form_eV": 3.31}, {"between": "two Lu sites", "length_Å": 3.76, "direction": "along ⟨012⟩", "saddle_above_the_lowest_form_eV": 4.01}], "neighbours_of_the_moving_ion": {"at_the_limiting_saddle": "4 O at 2.07 to 2.28 Å", "nearest_other_atom_there": "O at 2.68 Å", "nearest_O_there_had_they_not_moved": "1.38 to 2.60 Å", "nearest_O_when_it_is_on_its_lattice_site": "8 at 2.27 to 2.37 Å"}, "size_correction_in_the_barrier_eV": 0.4, "by_the_learned_potential_alone": {"barrier_in_all_three_directions_eV": 3.57, "energies_along_the_limiting_hop_without_size_correction_eV": [0.0, 0.48, 1.55, 2.47, 3.17, 2.51, 1.65, 0.49, 0.0], "limiting_hop_bows_by_Å": 0.1}}, "structure": {"cell": {"a": 7.014, "b": 10.833, "c": 5.054, "beta": 132.17}, "sites": [["Lu", "4e", 0, 0.1282, 0.25], ["Nb", "4e", 0, 0.6097, 0.25], ["O", "8f", 0.1651, 0.2881, 0.6631], ["O", "8f", 0.2499, 0.0324, 0.793]], "relaxed_in": "r²SCAN", "starting_structure": "a calculated one from the Materials Project"}, "ground_state": {"method": "r²SCAN", "program": "dft", "energy_above_hull_meV_per_atom": 0, "magnetic_order": "none"}, "notes_on_the_results": {"notes": ["The supercell has 72 atoms and repeats every 10.0 Å, with the crystal's lattice held. The vacancy is made by removing Lu³⁺, against a uniform background charge, so no polaron goes with it. A real vacancy may take a lower charge than that.", "On the potential's vacancy and saddle, r²SCAN found forces of 0.14 eV/Å (rms). Relaxing them in r²SCAN moved atoms by up to 0.09 Å. That took 1 step for the vacancy and 1 step for the saddle.", "The easiest path, which crosses the crystal along [101], takes 3.31 eV, by a calculation that rests partly on structures which only the potential relaxed.", "The potential's own barrier is rough, as any over 3 eV is, since a potential learns few cells that are so squeezed.", "In the supercell the potential has 3.31 eV for the saddle that limits its own easiest path, and on the same structures, with no atom moved, a second potential, PET-OMat, has 3.07 eV.", "The search follows a limited number of forms and hops, and can miss a lower path. Of 4 candidate hops, 3 were followed to a saddle."]}, "run_times": {"this_property": ["The learned potential PET-MAD, relaxations and nudged elastic bands for a vacancy's hops (71 atoms, at least 3 paths, minima and saddles relaxed again with 287 atoms): 4.0 min on 16 vCPUs (AMD EPYC).", "The learned potential PET-MAD, finite-difference Hessian to precondition DFT's steps, 3 runs (71 atoms): 59 to 64 s each on 4 vCPUs (AMD EPYC), summing to 3.1 min.", "r²SCAN single point, 8 runs (71 atoms, 1 k-point, charged cell): 18 to 24 s each on 4 vCPUs (AMD EPYC), summing to 2.8 min.", "Together these used 87 vCPU-minutes."]}}